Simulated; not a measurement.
{"material": "amorphous Si₄O₅N₂", "defect": "F in place of N", "method": "These results are calculated by density functional theory, in the hybrid HSE06 unless a key names another functional. The film is modelled by 6 periodic cells, with no surface, which were chosen from 32 for a low energy, a wide gap and few dangling bonds. First learned NEP potentials quenched them from the melt at about 4 K/ps and a chosen density, with springs against gas molecules, and the learned PET-MAD-S 1.6 annealed those. r²SCAN then aged each by keeping whichever of over 100 local disturbances lowered it, and r²SCAN+rVV10 relaxed it to zero stress. Plain r²SCAN then relaxed its atoms once more. Each site is a random N atom of a cell. The film only relaxes about the defect, and isn't melted or annealed with it, so an impurity that was there during growth may be bonded otherwise. Our plane-wave PAW DFT code relaxed each charge at fixed volume and spin, first in r²SCAN (500 eV) from distorted starts and from the neighbouring charges' structures, and then in HSE06 (450 eV) from the best of those, at the k-point (¼, ¼, ¼), with Γ too for the band edges. Spin–orbit coupling and zero-point motion are left out. Charged cells have Kumagai and Oba's correction, and vertical levels that of Gake et al., both in our own code, with the film's dielectric constants from perturbation theory in r²SCAN, at Γ in one to three of its cells.", "known_error": "In our tests, mostly on vacancies, H and main-group guests in oxides and nitrides, a site's thermodynamic level in HSE06 moved by 0.05 eV in VASP at the same structures (root mean square), by 0.2 in a cell four times as large, and by 0.2 with 60% more starts, which moved a mean of six sites by 0.1. Most hardly moved, and a few by 1 eV or more. Those starts moved HSE06's vertical levels by 0.4 eV, and formation energies in both HSE06 and r²SCAN by 0.2, apart from two sites in Si₃N₄. Where we compared them, HSE06's gaps of such cells lay from about 1.5 eV under measured ones (SiO₂ and AlN) to about 1 over (Nb₂O₅), so whether a level near an edge is in a real film's gap isn't settled.", "check_against_measurements": "We found no measured level of an identified defect in an amorphous nitride. In HSE06, eleven vertical levels in amorphous oxides were 0.9 eV from measured absorption, photoemission and detrapping energies (root mean square), which misses our bar of 0.6, though an absorption also has the attraction that these leave out. The error in a change was 1.2 eV, against 2.1 for predicting none. HSE06's thermodynamic levels in two silicate glasses failed against redox potentials in melts: under 80% of pairs were in order, and changes were worse than predicting none. A melt compensates each charge and these cells don't, and the errors follow the defect's charge, by about 1 eV for each unit.", "warnings": ["Some of these results are doubtful; see the notes after them."], "definitions": "A level is the Fermi level at which two relaxed charges are equal in energy, whatever barrier lies between them. A vertical level keeps the atoms of its first charge, and has no attraction between electron and hole. Each method's edges are its own highest filled and lowest empty levels of the same cell with nothing added. They can be tail states, and they and the film's own traps can lie on the miscoordinated atoms that a fast quench leaves. U is the level at which a charge gains an electron less that at which it loses one. It is given only at sites where every carrier is on or beside the defect, so its mean needn't be the difference of the mean levels. A carrier counts as spread if under about half of it lies in a sphere of 15 atoms' volume. So small a cell can't hold a shallow, hydrogen-like state. A state with no unpaired electron is spin-restricted. Each method has its own state of each charge, which is the lowest that it found, except that one with a spread carrier has to be 0.7 eV lower to count, and one with a carrier trapped elsewhere 0.5 eV. Charges that weren't tried can be lower, as the film itself can trap further carriers. A bond is any contact within 0.45 Å of the covalent radii's sum that no third atom bridges at over 80°. Formation energies have the Fermi level at the method's own valence edge, and exchange atoms with F₂ molecules and N₂ molecules. They leave out what the glass itself gained, where undoing the defect shows a gain. An atom's spin or share is that in its Voronoi cell.", "charges_tried": ["+2", "+1", "0", "−1"], "site": "1 of 6", "place_angstrom": [8.1, 7.32, 2.9], "bonds_of_the_N_that_was_there_in_r2scan": "Si at 1.71, Si at 1.73, Si at 1.77 Å", "the_host_cells_atoms_by_number_of_bonds_in_r2scan": {"N": {"3": 20}, "O": {"2": 50}, "Si": {"4": 40}}, "structure_before_relaxing_made_from_the_r2scan_host": {"lattice_angstrom": [[11.574, -0.04, 0.203], [-0.044, 11.236, -0.075], [0.204, -0.074, 11.599]], "positions_angstrom": {"N1": [2.67, 6.9, 1.96], "N2": [1.54, 3.91, 9.04], "N3": [3.67, 4.65, 10.01], "N4": [10.98, 0.37, 2.3], "N5": [0.62, 5.3, 3.11], "N6": [0.27, 7.25, 7.81], "N7": [1.15, 5.14, 0.28], "N8": [6.5, 8.74, 4.16], "N9": [10.29, 5.96, 1.54], "N10": [2.75, 3.07, 4.61], "N11": [1.92, 1.65, 2.44], "N12": [7.87, 10.14, 11.27], "N13": [1.7, 2.28, 6.72], "N14": [1.36, 7.11, 5.52], "N15": [8.42, 1.54, 7.54], "N16": [3.26, 4.47, 2.18], "N17": [1.49, 9.8, 2.0], "N18": [11.43, 2.34, 4.51], "N19": [2.43, 0.16, 0.03], "O20": [5.03, 6.6, 9.18], "O21": [5.14, 10.23, 11.0], "O22": [9.09, 9.21, 4.62], "O23": [10.49, 8.68, 2.41], "O24": [7.11, 7.86, 7.9], "O25": [2.79, 9.64, 9.6], "O26": [0.71, 4.52, 5.67], "O27": [4.56, 1.7, 6.12], "O28": [4.95, 10.43, 5.58], "O29": [8.1, 6.98, 5.73], "O30": [11.71, 1.29, 11.48], "O31": [6.52, 8.1, 10.41], "O32": [8.93, 1.25, 0.52], "O33": [4.67, 2.24, 2.72], "O34": [6.33, 2.94, 8.44], "O35": [5.36, 6.6, 2.75], "O36": [9.65, 4.29, 3.81], "O37": [0.66, 7.75, 0.39], "O38": [8.67, 1.97, 4.79], "O39": [6.57, 4.82, 10.17], "O40": [9.39, 6.57, 8.12], "O41": [7.19, 5.27, 7.56], "O42": [3.96, 11.08, 2.03], "O43": [6.07, 8.76, 1.37], "O44": [10.72, 8.95, 6.55], "O45": [6.19, 0.11, 3.42], "O46": [8.95, 7.99, 0.44], "O47": [11.11, 3.14, 2.02], "O48": [4.96, 9.07, 8.33], "O49": [9.83, 3.55, 6.44], "O50": [6.29, 0.99, 0.99], "O51": [2.81, 6.11, 7.8], "O52": [3.79, 3.86, 7.25], "O53": [8.78, 3.76, 8.95], "O54": [-0.03, 10.13, 4.14], "O55": [10.63, 6.48, 5.3], "O56": [3.46, 11.07, 7.55], "O57": [9.87, 8.58, 9.67], "O58": [10.29, 10.28, -0.01], "O59": [2.61, 8.63, 7.2], "O60": [1.62, 1.22, 9.22], "O61": [2.36, 2.65, 11.34], "O62": [7.38, 11.01, 5.55], "O63": [10.97, 2.32, 8.45], "O64": [6.02, 0.39, 7.92], "O65": [7.38, 1.24, 10.1], "O66": [10.99, 6.29, 10.4], "O67": [3.18, 8.76, 0.27], "O68": [9.99, 0.11, 6.04], "O69": [4.81, 6.0, 0.34], "Si70": [4.82, 0.29, 6.83], "Si71": [9.46, 7.47, 1.89], "Si72": [10.55, 7.19, 9.12], "Si73": [10.32, 9.93, 5.36], "Si74": [7.99, 6.66, 7.31], "Si75": [7.72, 0.6, 11.55], "Si76": [11.48, 6.28, 0.26], "Si77": [3.31, 2.71, 6.21], "Si78": [10.71, 4.64, 2.61], "Si79": [1.83, 5.39, 1.9], "Si80": [1.97, 8.3, 1.23], "Si81": [9.33, 9.21, 11.08], "Si82": [0.55, 5.83, 4.74], "Si83": [7.03, 1.47, 8.54], "Si84": [4.16, 6.0, 1.83], "Si85": [5.09, 5.49, 10.39], "Si86": [9.56, 2.81, 7.87], "Si87": [7.22, 4.23, 8.8], "Si88": [0.19, 1.89, 2.67], "Si89": [10.39, 0.54, 0.69], "Si90": [3.44, 9.58, 8.15], "Si91": [3.52, 10.02, 10.98], "Si92": [2.18, 4.1, 10.68], "Si93": [6.43, 7.84, 2.67], "Si94": [6.4, 9.29, 11.47], "Si95": [2.42, 0.09, 1.76], "Si96": [11.45, 9.98, 2.73], "Si97": [1.88, 7.21, 7.16], "Si98": [5.89, 7.92, 8.93], "Si99": [1.03, 2.44, 8.3], "Si100": [5.31, 0.81, 2.28], "Si101": [11.34, 7.48, 6.39], "Si102": [2.99, 4.64, 8.42], "Si103": [8.55, 0.85, 5.99], "Si104": [1.13, 3.0, 5.26], "Si105": [1.7, 1.26, 10.84], "Si106": [8.04, 8.01, 4.49], "Si107": [6.23, 10.35, 4.61], "Si108": [3.19, 2.88, 2.95], "Si109": [9.87, 3.07, 4.88], "F110": [8.1, 7.32, 2.9]}}, "gap_in_hse06_ev": 5.95, "gap_in_r2scan_ev": 4.99, "levels": [{"charges": "+2/+1", "above_valence_edge_in_hse06_ev": 1.65, "below_conduction_edge_in_hse06_ev": 4.3, "above_valence_edge_in_r2scan_ev": 0.9, "notes_on_hse06": ["Here a carrier lies mainly on the film's atoms beyond the defect's first neighbours at charge +1, in a trap that the film has anyway or that the defect made."]}, {"charges": "+1/0", "above_valence_edge_in_hse06_ev": 0.87, "below_conduction_edge_in_hse06_ev": 5.07, "above_valence_edge_in_r2scan_ev": 0.27, "notes_on_hse06": ["Here a carrier lies mainly on the film's atoms beyond the defect's first neighbours at charge +1, in a trap that the film has anyway or that the defect made."]}, {"charges": "0/−1", "above_valence_edge_in_hse06_ev": 6.12, "below_conduction_edge_in_hse06_ev": -0.17, "above_valence_edge_in_r2scan_ev": 5.37, "notes_on_hse06": ["Here it lies above the conduction edge, so charge −1 is at best metastable.", "Here the spin changes on the atoms beside the F, and hardly on the F itself."]}, {"charges": "+2/0", "above_valence_edge_in_hse06_ev": 1.26, "below_conduction_edge_in_hse06_ev": 4.68, "above_valence_edge_in_r2scan_ev": 0.59}], "vertical_levels": [{"from_charge": "−1", "to_charge": "0", "above_valence_edge_in_hse06_ev": 3.6, "below_conduction_edge_in_hse06_ev": 2.35}], "states_in_hse06": [{"charge": "+2", "unpaired_electrons": 0, "lowest_of_the_charges_tried_at_fermi_levels": "below 1.26 eV", "formation_energy_in_hse06_ev": -3.69, "formation_energy_in_r2scan_ev": -2.35, "correction_included_in_hse06_ev": 1.34, "bonds_of_the_added_F": "Si at 1.75, Si at 1.80 Å", "unpaired_electrons_tried_in_either_method": [0], "starts": {"HSE06": 1, "r²SCAN": 7}, "largest_force_ev_per_angstrom": 0.016, "relaxed_positions_of_atoms_that_moved_over_0.15_angstrom": {"N8": [6.62, 8.79, 3.99], "O21": [5.04, 10.31, 10.91], "O23": [10.62, 8.68, 2.5], "O35": [5.22, 6.68, 2.8], "O43": [5.79, 8.89, 1.34], "O46": [8.82, 8.07, 0.71], "O57": [9.75, 8.48, 9.83], "Si71": [9.76, 7.5, 1.87], "Si93": [5.84, 8.12, 2.69], "Si94": [6.27, 9.39, 11.39], "Si107": [6.32, 10.47, 4.53], "F110": [8.57, 7.19, 3.18]}}, {"charge": "+1", "unpaired_electrons": 1, "carriers": "some trapped elsewhere in the film", "formation_energy_in_hse06_ev": -2.04, "formation_energy_in_r2scan_ev": -1.45, "correction_included_in_hse06_ev": 0.43, "bonds_of_the_added_F": "Si at 1.75, Si at 1.76 Å", "atoms_with_most_spin": [{"atom": "Si93", "spin": 0.68, "from_the_added_atom_angstrom": 3.4, "bonds": "O at 1.63, O at 1.65, N at 1.76 Å"}], "other_minima": [{"uncorrected_energy_over_this_in_hse06_ev": 0.66, "unpaired_electrons": 1, "carriers": "on or beside the defect"}, {"uncorrected_energy_over_this_in_hse06_ev": 1.01, "unpaired_electrons": 1}, {"uncorrected_energy_over_this_in_hse06_ev": 1.02, "unpaired_electrons": 1, "carriers": "on or beside the defect"}], "unpaired_electrons_tried_in_either_method": [1], "starts": {"HSE06": 4, "r²SCAN": 17}, "largest_force_ev_per_angstrom": 0.031, "relaxed_positions_of_atoms_that_moved_over_0.15_angstrom": {"O35": [5.24, 6.66, 2.82], "O43": [5.91, 8.82, 1.37], "O46": [8.87, 8.05, 0.66], "O57": [9.77, 8.51, 9.8], "Si71": [9.73, 7.5, 1.88], "Si93": [5.39, 8.3, 2.82], "F110": [8.55, 7.2, 3.14]}}, {"charge": "0", "unpaired_electrons": 0, "carriers": "on or beside the defect", "lowest_of_the_charges_tried_at_fermi_levels": "above 1.26 eV", "formation_energy_in_hse06_ev": -1.16, "formation_energy_in_r2scan_ev": -1.18, "bonds_of_the_added_F": "Si at 1.58 Å", "shortest_new_or_shortened_unbridged_contacts_between_the_films_cations": ["Si106–Si107 at 2.42 Å"], "unpaired_electrons_tried_in_either_method": [0, 2], "starts": {"HSE06": 1, "r²SCAN": 28}, "largest_force_ev_per_angstrom": 0.032, "relaxed_positions_of_atoms_that_moved_over_0.15_angstrom": {"N8": [8.04, 7.52, 2.91], "O20": [4.88, 6.73, 9.21], "O22": [9.09, 9.38, 4.51], "O24": [6.96, 7.84, 7.75], "O27": [4.55, 1.58, 6.03], "O28": [5.09, 10.26, 5.61], "O29": [8.02, 7.18, 5.61], "O31": [6.64, 8.14, 10.25], "O35": [5.41, 6.43, 2.68], "O39": [6.51, 4.95, 10.02], "O40": [9.33, 6.7, 8.04], "O43": [6.1, 8.49, 1.21], "O45": [6.22, -0.11, 3.41], "O51": [2.76, 5.99, 7.65], "Si74": [7.95, 6.72, 7.17], "Si93": [6.68, 7.15, 1.92], "Si106": [7.87, 8.31, 4.44], "Si107": [6.42, 10.23, 4.67], "F110": [7.26, 6.1, 0.9]}}, {"charge": "−1", "unpaired_electrons": 1, "carriers": "on or beside the defect", "formation_energy_in_hse06_ev": 4.96, "formation_energy_in_r2scan_ev": 4.19, "correction_included_in_hse06_ev": 0.33, "bonds_of_the_added_F": "Si at 1.64 Å", "shortest_new_or_shortened_unbridged_contacts_between_the_films_cations": ["Si71–Si106 at 2.50 Å"], "atoms_with_most_spin": [{"atom": "Si106", "spin": 0.26, "from_the_added_atom_angstrom": 3.1, "bonds": "O at 1.67, O at 1.68, N at 1.77, Si at 2.50 Å"}, {"atom": "Si93", "spin": 0.22, "from_the_added_atom_angstrom": 1.6, "bonds": "F at 1.64, O at 1.65, O at 1.68, N at 1.76 Å"}, {"atom": "Si71", "spin": 0.14, "from_the_added_atom_angstrom": 2.7, "bonds": "O at 1.65, O at 1.67, N at 1.80, Si at 2.50 Å"}, {"atom": "N8", "spin": 0.1, "from_the_added_atom_angstrom": 3.2, "bonds": "Si at 1.70, Si at 1.76, Si at 1.77 Å"}], "other_minima": [{"uncorrected_energy_over_this_in_hse06_ev": -0.42, "unpaired_electrons": 1, "carriers": "some trapped elsewhere in the film"}], "unpaired_electrons_tried_in_either_method": [1], "starts": {"HSE06": 2, "r²SCAN": 20}, "largest_force_ev_per_angstrom": 0.041, "relaxed_positions_of_atoms_that_moved_over_0.15_angstrom": {"N8": [6.71, 8.8, 3.85], "N12": [7.84, 10.12, 11.41], "O23": [10.75, 8.7, 2.46], "O25": [2.81, 9.82, 9.53], "O28": [5.07, 10.4, 5.42], "O35": [5.04, 6.67, 2.92], "O43": [5.86, 8.69, 1.36], "O45": [6.27, 0.25, 3.36], "O46": [9.01, 8.1, 0.76], "O56": [3.5, 11.01, 7.35], "O57": [9.78, 8.5, 9.84], "O67": [3.08, 8.76, 0.16], "Si70": [4.89, 0.23, 6.69], "Si71": [9.6, 7.52, 2.19], "Si81": [9.31, 9.19, 11.26], "Si93": [6.33, 7.64, 2.58], "Si106": [8.16, 7.85, 4.22], "Si107": [6.37, 10.36, 4.44], "F110": [7.16, 6.6, 1.62]}}], "notes_on_the_results": {"warnings": ["HSE06 often shares a hole between two O in silica, as at five of our six sites of Al there, where spin resonance finds it on one.", "In Si₃N₄, in both HSE06 and r²SCAN, a longer search lowered a few sites of defects in place of N by 2 eV or more, as the network rebonded about them, so these formation energies are the least settled."]}}